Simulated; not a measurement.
{"formula": "CrTi2F9", "space_group": "C2", "property": "quasiparticle band gap", "method": {"name": "G₀W₀ from r²SCAN, without phonons or spin–orbit coupling, but for the values that name the coupling", "program": "VASP 6.6.1", "known_error": "In our tests on 16 magnetic insulators of 3d metals, G₀W₀ from r²SCAN missed the measured gap, mostly an optical one, by 0.35 eV on average and by 1.1 at worst, and was usually too narrow. Our tests of G₀W₀ on magnets broadened the response by 0.4 eV, and not by 0.1 as here, and didn't use VASP's spectral method."}, "notes": ["The least direct gap is taken within one spin.", "VASP gives the quasiparticle levels, in the ground state's magnetic order, and our own scripts extrapolate them in k-points and basis and interpolate them between k-points.", "Coordinates of k are in the reciprocal axes of the conventional cell.", "The remaining notes are on the crystal's structure and ground state.", "r²SCAN+U can choose the wrong magnetic order, or give one to a crystal that really has none.", "With a U, an order of the d orbitals can distort a crystal far more than it really does."], "caution": "Some of these results are doubtful; see the notes after them.", "values": {"band_gap_eV": 1.66, "gap_type": "indirect, but nearly direct", "valence_top_at": "zone-boundary point k = (1, 0, 0)", "conduction_bottom_at": "Γ", "least_direct_gap_eV": 1.69, "least_direct_gap_at": "zone-boundary point k = (1, 0, −0.5)", "numerical_error_eV": 0.2, "band_gap_with_spin_orbit_eV": 1.65, "band_gap_in_r²SCAN_eV": 0.34, "distance_between_the_two_spins'_valence_tops_eV": 2.89, "distance_between_the_two_spins'_conduction_bottoms_eV": 0.62, "quasiparticle_weight_at_valence_top": 0.49, "quasiparticle_weight_at_conduction_bottom": 0.54}, "structure": {"cell": {"a": 9.56, "b": 5.506, "c": 6.759, "beta": 90.37}, "sites": [["Cr", "2a", 0, 0, 0], ["Ti", "4c", 0.1666, 0.5024, 0.3289], ["F", "2b", 0, 0.5088, 0.5], ["F", "4c", 0.0829, 0.2409, 0.1624], ["F", "4c", 0.0842, 0.7491, 0.1613], ["F", "4c", 0.1611, 0.997, 0.8375], ["F", "4c", 0.2499, 0.2683, 0.502]], "relaxed_in": "r²SCAN+U (U = 1 eV on Cr and 1.4 eV on Ti)", "starting_structure": "a calculated one, made by putting other elements into a structure from the Materials Project or the Crystallography Open Database and relaxing it with the learned potential PET-OMat"}, "ground_state": {"method": "r²SCAN+U", "program": "our DFT code", "energy_above_hull_meV_per_atom": 13, "band_gap_eV": 1.44, "magnetic_order": "ferrimagnetic"}, "notes_on_the_results": {"notes": ["The d orbitals of Cr and Ti are filled as in the ground state, but neither r²SCAN nor G₀W₀ has a U.", "Both edges belong to the minority spin.", "Other k-points, in another valley or along a flat band, lie so near an edge in energy that whether the gap is direct is too close to tell.", "The valence top of the minority spin lies 2.89 eV above the other spin's, and the conduction bottom of the minority spin lies 0.62 eV below the other spin's. The two bottoms lie 0.06 eV apart in r²SCAN+U and 0.34 eV apart in r²SCAN.", "By their charge within the atoms' spheres, the states at the top are 79% Ti d, and those at the bottom 70% Ti d and 12% Cr d. Those at the other spin's bottom are 68% Cr d and 17% Ti d. In these runs r²SCAN's own gap is 0.34 eV. The electrons' permittivity ε∞, in the RPA on r²SCAN's orbitals, is 3.7 on the finest mesh, and 3.1 on the one before. The quasiparticles' weights Z are 0.49 at the top and 0.54 at the bottom.", "Convergence: meshes of 4 and 8 k-points, with the screening and the empty bands cut off at 100 eV, put the two edge states 1.74 eV apart. Extrapolating the mesh changes that by +0.01 eV, and extrapolating the basis by −0.09 eV. These steps are numerical, and only their sum is G₀W₀'s gap. The basis's effect was found on a coarse mesh, with cutoffs of up to 330 eV, and carried to these states by a fit on their orbitals. The gap's numerical error is about ±0.20 eV, mostly from the basis. The error of the conduction bottoms' distance is about ±0.19 eV.", "With spin–orbit coupling and the spins along c, the gap is 1.65 eV and the two spins' conduction bottoms lie 0.63 eV apart. The shifts are those of like states in self-consistent r²SCAN+U, at the edges' k-points and others near them in energy. That run has a U of 4 eV, starts from the collinear filling of the d orbitals, and tries no other.", "With a weight Z as low as 0.49 the one-step correction is unreliable, which the numerical error doesn't cover.", "The main G₀W₀ runs broaden the response by 0.1 eV, on 512 frequencies, and find the self-energy by VASP's spectral method, with their GW step on an unpatched build. Those for the basis's effect, of which only the differences are used, broaden it by 0.4 eV, on 128, without that method. The numerical error has no term for either broadening, which can leave the gap too wide where the starting gap is narrow.", "The numerical error leaves out that of the integral over frequency in the basis's runs, which is least accurate for empty d levels.", "The remaining notes are on the crystal's structure and ground state.", "The crystal's relaxation began in space group P-3m1 with 12 atoms in the primitive cell, and didn't keep that symmetry."]}, "run_times": {"this_property": ["VASP, G₀W₀@r²SCAN quasiparticle energies with ground states in r²SCAN+U and r²SCAN, 3 runs (12 atoms, 448 bands, 100 eV screening cutoff, spin-polarised): from 3.6 min (3 k-points) to 15 min (2×2×2 k-mesh) on 16 vCPUs (AMD EPYC), summing to 26 min.", "VASP, G₀W₀@r²SCAN quasiparticle energies with ground states in r²SCAN+U and r²SCAN, 2 runs (12 atoms, 3 k-points, spin-polarised): 20 min (1,728 bands, 260 eV screening cutoff) and 39 min (2,464 bands, 330 eV screening cutoff) on 32 vCPUs (AMD EPYC).", "VASP, r²SCAN+U band energies with and without spin–orbit coupling, including ground states in r²SCAN+U and r²SCAN (12 atoms, 3 k-points, spin-polarised): 19 min on 16 vCPUs (Intel Xeon).", "Together these used 44 vCPU-hours."]}}